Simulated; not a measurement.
{"material": "amorphous Ga₀.₉Si₀.₁O₁.₅₅ on Si", "family": "amorphous insulators on silicon, germanium and other cubic channels", "design": {"channel": "Si", "host": "Ga", "guest": "Si", "share": 0.1, "nitrogen": 0}, "what": "one periodic stack of amorphous Ga₀.₉Si₀.₁O₁.₅₅ and Si(001), with two interfaces", "formula": "Ga48O98Si93", "method": "A stack is periodic, with two abrupt interfaces on Si(001), and has no native oxide, interlayer, hydrogen or fixed charge. The insulator has just enough extra anions to take the electrons of the faces' cut bonds. The insulator was melted and quenched between the faces by the learned potential PET-MAD, with every mass set to 25 u, under restraints that keep the channel whole, its back bonds free of anions, the anions apart and the film unpolarised. Then r²SCAN relaxed it for up to about eight steps at one k-point, with the channel's inner planes held, and lined up the two sides by the potentials at their atoms. The insulator's edges are medians over 6 cells of the glass alone, which PET-MAD quenched and r²SCAN relaxed. They are from PBE0 with 1/ε∞ of exact exchange, in one snapshot of PET-MAD's zero-point and 300 K vibrations. The channel's edges are HSE06's at r²SCAN's lattice, with the valence edge raised as spin–orbit coupling raises r²SCAN's. The code is our DFT code, but for the channel's lattice and spin–orbit shift and the glass's ε∞, which are VASP's.", "check_against_measurements": {"summary": "This method failed its check, against internal photoemission from one group on 12 channels and photoemission from seven groups on silicon. Between channels, a change in the insulator's conduction edge over the channel's valence edge was 0.68 eV off (root mean square), where 0.5 was allowed and predicting no change gives 0.70. A change of insulator was 0.69 eV off for electrons, against 0.64, and 0.87 for holes, against 0.92. Without silica, both were about twice as far off as predicting no change. Against internal photoemission, the conduction edges of insulators other than silica lay 0.5 eV too low on silicon, on average, and 0.5 eV too high on germanium. Barriers for holes were 0.7 eV too high on average, and Al₂O₃'s and HfO₂'s on silicon 0.9 to 2.3 eV too high. Nine of the alloy channels weren't compared, SiGe among them. The channel's gap, which the barrier for electrons subtracts, is unchecked, as are the density, the permittivity and the bonds.", "properties": {}}, "caveats": ["The potential feels no long-range field, and it sets where the ions near the interface end up, and so the interface's dipole. Melting eight pairs again in r²SCAN moved their mean barriers by up to 0.7 eV, and the standard errors leave that out.", "A stack has a gap if r²SCAN gives it over 0.3 eV at its one k-point. The others are averaged in, and the mean is unsound if they are the majority.", "By our own rule, a cell is partly crystallised if its cations' strongest Bragg peak is over half a perfect crystal's. Glassy ones have 0.15 to 0.4 of it, and some lie between.", "The hybrid's gaps of these glasses can miss those of real films by about 2 eV either way. Silica's is 9.9 eV against a measured 8.9 (Afanas'ev and Stesmans, 2000)."], "this_stack": {"electron_barrier_ev": null, "hole_barrier_ev": null, "r2scan_gap_at_one_k_point_ev": 0.005}, "mean_of_all_stacks": {"electron_barrier_ev": null, "hole_barrier_ev": null, "percent_with_a_gap": 0.0}, "partly_crystallised": false, "strongest_bragg_peak_of_the_cations": 0.238, "mean_atom_of_the_channel_faces": {"bonds_to_insulator_anions": 2.0, "bonds_to_insulator_cations": 0.0, "bonds_along_the_face": 0.0, "share_with_under_four_bonds": 0.0}, "largest_force_left_ev_angstrom": 0.054, "quench_ps": 15.0, "structure_from_learned_potential": {"lattice_angstrom": [[10.88, 0.0, 0.0], [0.0, 10.88, 0.0], [0.0, 0.0, 32.707]], "sites_fractional": [["Si", 0.9905, 0.9786, 0.4161], ["Si", 0.2825, 0.2708, 0.4155], ["Si", 0.9725, 0.4784, 0.4147], ["Si", 0.2777, 0.7722, 0.4183], ["Si", 0.4883, 0.9779, 0.4174], ["Si", 0.7691, 0.2699, 0.414], ["Si", 0.4807, 0.4889, 0.4234], ["Si", 0.7798, 0.7731, 0.4158], ["Si", 0.1289, 0.3757, 0.3767], ["Si", 0.3838, 0.1243, 0.3747], ["Si", 0.1336, 0.8745, 0.3748], ["Si", 0.3807, 0.6272, 0.3768], ["Si", 0.6239, 0.3841, 0.377], ["Si", 0.8799, 0.1237, 0.3753], ["Si", 0.6296, 0.8735, 0.3751], ["Si", 0.8756, 0.6256, 0.373], ["Si", 0.0041, 0.2509, 0.3337], ["Si", 0.253, 0.0033, 0.333], ["Si", 0.0049, 0.7507, 0.3331], ["Si", 0.2511, 0.5039, 0.3344], ["Si", 0.5052, 0.2534, 0.3336], ["Si", 0.7506, 0.0024, 0.3333], ["Si", 0.5031, 0.7493, 0.3335], ["Si", 0.748, 0.5021, 0.3328], ["Si", 0.125, 0.125, 0.2911], ["Si", 0.375, 0.375, 0.2911], ["Si", 0.125, 0.625, 0.2911], ["Si", 0.375, 0.875, 0.2911], ["Si", 0.625, 0.125, 0.2911], ["Si", 0.875, 0.375, 0.2911], ["Si", 0.625, 0.625, 0.2911], ["Si", 0.875, 0.875, 0.2911], ["Si", 0.0, 0.0, 0.2495], ["Si", 0.25, 0.25, 0.2495], ["Si", 0.0, 0.5, 0.2495], ["Si", 0.25, 0.75, 0.2495], ["Si", 0.5, 0.0, 0.2495], ["Si", 0.75, 0.25, 0.2495], ["Si", 0.5, 0.5, 0.2495], ["Si", 0.75, 0.75, 0.2495], ["Si", 0.125, 0.375, 0.2079], ["Si", 0.375, 0.125, 0.2079], ["Si", 0.125, 0.875, 0.2079], ["Si", 0.375, 0.625, 0.2079], ["Si", 0.625, 0.375, 0.2079], ["Si", 0.875, 0.125, 0.2079], ["Si", 0.625, 0.875, 0.2079], ["Si", 0.875, 0.625, 0.2079], ["Si", 0.0, 0.25, 0.1663], ["Si", 0.25, 0.0, 0.1663], ["Si", 0.0, 0.75, 0.1663], ["Si", 0.25, 0.5, 0.1663], ["Si", 0.5, 0.25, 0.1663], ["Si", 0.75, 0.0, 0.1663], ["Si", 0.5, 0.75, 0.1663], ["Si", 0.75, 0.5, 0.1663], ["Si", 0.125, 0.125, 0.1247], ["Si", 0.375, 0.375, 0.1247], ["Si", 0.125, 0.625, 0.1247], ["Si", 0.375, 0.875, 0.1247], ["Si", 0.625, 0.125, 0.1247], ["Si", 0.875, 0.375, 0.1247], ["Si", 0.625, 0.625, 0.1247], ["Si", 0.875, 0.875, 0.1247], ["Si", 0.0042, 0.9988, 0.0814], ["Si", 0.2523, 0.2513, 0.0832], ["Si", 0.0032, 0.497, 0.0815], ["Si", 0.25, 0.7483, 0.0813], ["Si", 0.5021, 0.9986, 0.0829], ["Si", 0.7561, 0.2455, 0.0807], ["Si", 0.5024, 0.4944, 0.0836], ["Si", 0.7476, 0.7503, 0.0857], ["Si", 0.1285, 0.3679, 0.0389], ["Si", 0.3876, 0.1344, 0.0422], ["Si", 0.1354, 0.8799, 0.0375], ["Si", 0.3708, 0.6102, 0.0422], ["Si", 0.633, 0.377, 0.0405], ["Si", 0.8794, 0.1179, 0.0369], ["Si", 0.6186, 0.8625, 0.0427], ["Si", 0.8743, 0.6319, 0.0449], ["Si", 0.0334, 0.221, 0.995], ["Si", 0.2562, 0.0305, 0.9987], ["Si", 0.9771, 0.7719, 0.0023], ["Si", 0.2778, 0.4653, 0.996], ["Si", 0.4973, 0.2706, 0.9968], ["Si", 0.7614, 0.9634, 0.0012], ["Si", 0.5067, 0.7158, 0.0007], ["Si", 0.7324, 0.5317, 0.0022], ["O", 0.9944, 0.7363, 0.8671], ["Ga", 0.8515, 0.7414, 0.8332], ["O", 0.3961, 0.5146, 0.6315], ["O", 0.9689, 0.3641, 0.5267], ["O", 0.104, 0.1901, 0.7922], ["O", 0.1545, 0.6803, 0.7249], ["O", 0.1873, 0.8457, 0.9126], ["Si", 0.6271, 0.2386, 0.9037], ["O", 0.7513, 0.0492, 0.7932], ["O", 0.2645, 0.1072, 0.7261], ["Ga", 0.7121, 0.7418, 0.5128], ["Ga", 0.7603, 0.5006, 0.6875], ["Ga", 0.8808, 0.3832, 0.9279], ["O", 0.8215, 0.8214, 0.5476], ["Ga", 0.6163, 0.9355, 0.8629], ["O", 0.8589, 0.5664, 0.8222], ["Ga", 0.1596, 0.0394, 0.774], ["Ga", 0.741, 0.5419, 0.5826], ["Ga", 0.3227, 0.6917, 0.7338], ["O", 0.539, 0.9339, 0.812], ["O", 0.2427, 0.2051, 0.4573], ["O", 0.799, 0.4802, 0.9631], ["O", 0.8222, 0.3517, 0.6757], ["Ga", 0.0267, 0.5461, 0.8419], ["Ga", 0.3963, 0.4585, 0.6851], ["O", 0.9846, 0.4269, 0.7409], ["O", 0.8908, 0.1136, 0.5752], ["Si", 0.7277, 0.1883, 0.7792], ["O", 0.275, 0.9564, 0.514], ["O", 0.7652, 0.2811, 0.9067], ["O", 0.5391, 0.3285, 0.8796], ["O", 0.0329, 0.6899, 0.9663], ["O", 0.8807, 0.6262, 0.6005], ["Ga", 0.4852, 0.5894, 0.5212], ["O", 0.887, 0.8741, 0.4254], ["O", 0.8601, 0.6414, 0.6938], ["Ga", 0.0057, 0.1466, 0.6269], ["O", 0.47, 0.2612, 0.5991], ["Si", 0.3949, 0.8926, 0.6316], ["O", 0.4606, 0.422, 0.5418], ["Ga", 0.4814, 0.3874, 0.8322], ["Ga", 0.195, 0.6081, 0.5013], ["O", 0.7009, 0.5197, 0.741], ["Si", 0.7819, 0.2124, 0.6827], ["O", 0.1447, 0.1223, 0.984], ["O", 0.8724, 0.3717, 0.4274], ["Ga", 0.8713, 0.2794, 0.5638], ["O", 0.6726, 0.1682, 0.6533], ["O", 0.0841, 0.397, 0.8229], ["O", 0.9038, 0.115, 0.6739], ["Ga", 0.2514, 0.2516, 0.6983], ["O", 0.0864, 0.7426, 0.6106], ["O", 0.5404, 0.7717, 0.5164], ["Ga", 0.3778, 0.9864, 0.7104], ["Ga", 0.3782, 0.8865, 0.8048], ["O", 0.2826, 0.8659, 0.6654], ["Ga", 0.3696, 0.4024, 0.5887], ["Ga", 0.1863, 0.0742, 0.4834], ["O", 0.9897, 0.2843, 0.9538], ["Ga", 0.178, 0.9994, 0.5617], ["O", 0.3411, 0.9088, 0.5853], ["O", 0.3642, 0.2915, 0.8016], ["O", 0.903, 0.7637, 0.7773], ["O", 0.4977, 0.789, 0.6357], ["Ga", 0.9222, 0.9661, 0.7054], ["Ga", 0.5289, 0.6287, 0.6248], ["O", 0.5925, 0.4969, 0.808], ["O", 0.0467, 0.0236, 0.4593], ["O", 0.5551, 0.0317, 0.4587], ["O", 0.005, 0.5427, 0.4576], ["O", 0.3459, 0.8559, 0.7474], ["O", 0.4205, 0.2865, 0.6837], ["O", 0.0659, 0.5305, 0.6604], ["O", 0.7738, 0.0193, 0.4971], ["O", 0.3318, 0.668, 0.5332], ["Ga", 0.5761, 0.3002, 0.5541], ["O", 0.9613, 0.5, 0.8965], ["Ga", 0.1431, 0.3312, 0.5311], ["O", 0.6382, 0.7554, 0.7594], ["O", 0.4396, 0.0246, 0.6549], ["O", 0.2372, 0.2868, 0.8843], ["O", 0.727, 0.3663, 0.5709], ["O", 0.3583, 0.9968, 0.9613], ["Ga", 0.9642, 0.6727, 0.6477], ["O", 0.1164, 0.9023, 0.8098], ["O", 0.4875, 0.9103, 0.9008], ["O", 0.7704, 0.9088, 0.7206], ["Ga", 0.5531, 0.6037, 0.7629], ["O", 0.3791, 0.8806, 0.432], ["O", 0.2173, 0.4437, 0.5005], ["O", 0.0359, 0.9118, 0.5464], ["O", 0.5149, 0.0437, 0.7405], ["O", 0.6216, 0.6255, 0.9882], ["O", 0.3912, 0.6353, 0.7825], ["O", 0.6143, 0.0953, 0.8881], ["O", 0.9671, 0.3052, 0.6097], ["Ga", 0.1244, 0.8745, 0.6432], ["O", 0.0467, 0.6339, 0.5299], ["O", 0.7303, 0.723, 0.4584], ["Ga", 0.0956, 0.3943, 0.6296], ["Ga", 0.529, 0.0318, 0.9397], ["Ga", 0.347, 0.8492, 0.9267], ["Ga", 0.26, 0.4451, 0.8991], ["Ga", 0.1016, 0.5156, 0.7164], ["O", 0.2319, 0.5046, 0.9507], ["O", 0.4553, 0.5996, 0.7093], ["Ga", 0.9314, 0.5252, 0.507], ["O", 0.3678, 0.496, 0.8553], ["O", 0.4238, 0.7457, 0.9614], ["O", 0.7497, 0.1905, 0.7302], ["O", 0.6759, 0.0003, 0.9633], ["O", 0.5921, 0.2345, 0.7936], ["Ga", 0.0727, 0.7801, 0.77], ["O", 0.5981, 0.1638, 0.5254], ["Ga", 0.3854, 0.8332, 0.5305], ["O", 0.9752, 0.8487, 0.6681], ["O", 0.664, 0.5402, 0.6428], ["O", 0.7383, 0.8275, 0.8587], ["O", 0.1538, 0.1574, 0.5346], ["Ga", 0.792, 0.7408, 0.7342], ["Ga", 0.6461, 0.9399, 0.7639], ["Ga", 0.4472, 0.1459, 0.784], ["O", 0.5151, 0.5442, 0.4674], ["O", 0.5483, 0.2123, 0.951], ["O", 0.7095, 0.2186, 0.4564], ["O", 0.1348, 0.2516, 0.6592], ["O", 0.3139, 0.7864, 0.8441], ["O", 0.0608, 0.946, 0.7377], ["O", 0.8229, 0.3022, 0.7959], ["Ga", 0.2873, 0.6219, 0.829], ["O", 0.2029, 0.3848, 0.5852], ["O", 0.171, 0.5853, 0.8787], ["Ga", 0.1449, 0.8279, 0.8597], ["O", 0.8721, 0.8697, 0.9862], ["Ga", 0.8791, 0.9827, 0.5383], ["O", 0.316, 0.0465, 0.8033], ["Ga", 0.7547, 0.4653, 0.7938], ["Ga", 0.9781, 0.7487, 0.5644], ["Ga", 0.0475, 0.6365, 0.9164], ["O", 0.5847, 0.6083, 0.5719], ["Ga", 0.2121, 0.2793, 0.8303], ["O", 0.3841, 0.3747, 0.4273], ["Ga", 0.5107, 0.185, 0.6474], ["Si", 0.6601, 0.1062, 0.485], ["O", 0.219, 0.7118, 0.4582], ["O", 0.3883, 0.3666, 0.9848], ["Ga", 0.9959, 0.3209, 0.7825], ["O", 0.1296, 0.6428, 0.8035], ["O", 0.249, 0.4219, 0.713], ["O", 0.1258, 0.0277, 0.6168], ["O", 0.7802, 0.5786, 0.5254]]}, "structure_after_r2scan": {"lattice_angstrom": [[10.88, 0.0, 0.0], [0.0, 10.88, 0.0], [0.0, 0.0, 32.707]], "sites_fractional": [["Si", 0.9844, 0.9809, 0.4153], ["Si", 0.2816, 0.271, 0.4157], ["Si", 0.9682, 0.4785, 0.4147], ["Si", 0.271, 0.7734, 0.4173], ["Si", 0.4816, 0.9778, 0.4168], ["Si", 0.7647, 0.2716, 0.4133], ["Si", 0.4773, 0.4909, 0.4229], ["Si", 0.7758, 0.7747, 0.4156], ["Si", 0.1265, 0.3757, 0.3774], ["Si", 0.3813, 0.1253, 0.3742], ["Si", 0.1293, 0.8772, 0.3743], ["Si", 0.3771, 0.6285, 0.3766], ["Si", 0.6211, 0.3866, 0.3766], ["Si", 0.8753, 0.1253, 0.3747], ["Si", 0.6258, 0.8746, 0.3751], ["Si", 0.8729, 0.6266, 0.3732], ["Si", 0.0029, 0.2508, 0.3339], ["Si", 0.252, 0.0031, 0.3329], ["Si", 0.0032, 0.7503, 0.3331], ["Si", 0.2497, 0.5025, 0.3346], ["Si", 0.5045, 0.2535, 0.3336], ["Si", 0.7488, 0.0014, 0.3332], ["Si", 0.5017, 0.7489, 0.3335], ["Si", 0.7476, 0.5023, 0.3327], ["Si", 0.125, 0.125, 0.2911], ["Si", 0.375, 0.375, 0.2911], ["Si", 0.125, 0.625, 0.2911], ["Si", 0.375, 0.875, 0.2911], ["Si", 0.625, 0.125, 0.2911], ["Si", 0.875, 0.375, 0.2911], ["Si", 0.625, 0.625, 0.2911], ["Si", 0.875, 0.875, 0.2911], ["Si", 0.0, 0.0, 0.2495], ["Si", 0.25, 0.25, 0.2495], ["Si", 0.0, 0.5, 0.2495], ["Si", 0.25, 0.75, 0.2495], ["Si", 0.5, 0.0, 0.2495], ["Si", 0.75, 0.25, 0.2495], ["Si", 0.5, 0.5, 0.2495], ["Si", 0.75, 0.75, 0.2495], ["Si", 0.125, 0.375, 0.2079], ["Si", 0.375, 0.125, 0.2079], ["Si", 0.125, 0.875, 0.2079], ["Si", 0.375, 0.625, 0.2079], ["Si", 0.625, 0.375, 0.2079], ["Si", 0.875, 0.125, 0.2079], ["Si", 0.625, 0.875, 0.2079], ["Si", 0.875, 0.625, 0.2079], ["Si", 0.0, 0.25, 0.1663], ["Si", 0.25, 0.0, 0.1663], ["Si", 0.0, 0.75, 0.1663], ["Si", 0.25, 0.5, 0.1663], ["Si", 0.5, 0.25, 0.1663], ["Si", 0.75, 0.0, 0.1663], ["Si", 0.5, 0.75, 0.1663], ["Si", 0.75, 0.5, 0.1663], ["Si", 0.125, 0.125, 0.1247], ["Si", 0.375, 0.375, 0.1247], ["Si", 0.125, 0.625, 0.1247], ["Si", 0.375, 0.875, 0.1247], ["Si", 0.625, 0.125, 0.1247], ["Si", 0.875, 0.375, 0.1247], ["Si", 0.625, 0.625, 0.1247], ["Si", 0.875, 0.875, 0.1247], ["Si", 0.0022, 0.9995, 0.0815], ["Si", 0.2504, 0.2531, 0.0834], ["Si", 0.0016, 0.4984, 0.0818], ["Si", 0.2489, 0.7488, 0.0815], ["Si", 0.5016, 0.9988, 0.0832], ["Si", 0.7547, 0.2462, 0.0809], ["Si", 0.5005, 0.4949, 0.0835], ["Si", 0.746, 0.751, 0.0857], ["Si", 0.1243, 0.3687, 0.0388], ["Si", 0.3851, 0.1341, 0.043], ["Si", 0.1323, 0.8796, 0.0377], ["Si", 0.3678, 0.6108, 0.0421], ["Si", 0.6315, 0.3773, 0.0404], ["Si", 0.8749, 0.1174, 0.0369], ["Si", 0.6151, 0.8626, 0.0427], ["Si", 0.8723, 0.6322, 0.0449], ["Si", 0.0275, 0.2211, 0.9961], ["Si", 0.2498, 0.0332, 0.0005], ["Si", 0.9731, 0.7735, 0.0027], ["Si", 0.2738, 0.4655, 0.9969], ["Si", 0.4915, 0.2716, 0.9982], ["Si", 0.757, 0.9632, 0.0015], ["Si", 0.5037, 0.7168, 0.0012], ["Si", 0.7287, 0.5345, 0.0028], ["O", 0.9755, 0.7403, 0.8691], ["Ga", 0.8331, 0.74, 0.8349], ["O", 0.3774, 0.5108, 0.6309], ["O", 0.9493, 0.3664, 0.5261], ["O", 0.0825, 0.1868, 0.7923], ["O", 0.131, 0.6787, 0.7257], ["O", 0.1782, 0.8493, 0.9124], ["Si", 0.6135, 0.2385, 0.9045], ["O", 0.7314, 0.0498, 0.7913], ["O", 0.2355, 0.1007, 0.7243], ["Ga", 0.6948, 0.7439, 0.5117], ["Ga", 0.7422, 0.5035, 0.6871], ["Ga", 0.8697, 0.3801, 0.9295], ["O", 0.8038, 0.8238, 0.5469], ["Ga", 0.5977, 0.9397, 0.8628], ["O", 0.838, 0.5643, 0.8247], ["Ga", 0.1352, 0.0354, 0.7738], ["Ga", 0.7218, 0.544, 0.582], ["Ga", 0.3004, 0.6891, 0.7331], ["O", 0.5166, 0.9438, 0.812], ["O", 0.2484, 0.2044, 0.4581], ["O", 0.7973, 0.4871, 0.9632], ["O", 0.799, 0.3527, 0.6755], ["Ga", 0.0075, 0.5406, 0.843], ["Ga", 0.3733, 0.4545, 0.6849], ["O", 0.9617, 0.4276, 0.7414], ["O", 0.871, 0.115, 0.5746], ["Si", 0.7054, 0.1891, 0.7783], ["O", 0.2591, 0.9574, 0.5136], ["O", 0.7503, 0.2856, 0.907], ["O", 0.5223, 0.3253, 0.8799], ["O", 0.0297, 0.6917, 0.9663], ["O", 0.8614, 0.6284, 0.5998], ["Ga", 0.4674, 0.5902, 0.5202], ["O", 0.8834, 0.8749, 0.4256], ["O", 0.8403, 0.6447, 0.693], ["Ga", 0.9826, 0.1482, 0.6265], ["O", 0.4488, 0.2592, 0.5971], ["Si", 0.3737, 0.8902, 0.6309], ["O", 0.4406, 0.4234, 0.541], ["Ga", 0.4629, 0.3846, 0.8329], ["Ga", 0.1749, 0.6081, 0.4988], ["O", 0.6875, 0.532, 0.7412], ["Si", 0.7575, 0.2132, 0.6818], ["O", 0.1401, 0.1241, 0.9841], ["O", 0.869, 0.371, 0.4279], ["Ga", 0.8503, 0.2809, 0.5628], ["O", 0.6491, 0.1706, 0.6519], ["O", 0.0635, 0.3943, 0.822], ["O", 0.8783, 0.1155, 0.6735], ["Ga", 0.2264, 0.2474, 0.6976], ["O", 0.0666, 0.7445, 0.6098], ["O", 0.5235, 0.7732, 0.5157], ["Ga", 0.3546, 0.9849, 0.7099], ["Ga", 0.359, 0.885, 0.804], ["O", 0.26, 0.8668, 0.6643], ["Ga", 0.3484, 0.4013, 0.5876], ["Ga", 0.1784, 0.0778, 0.4823], ["O", 0.9791, 0.2805, 0.9544], ["Ga", 0.159, 0.002, 0.5605], ["O", 0.3213, 0.9056, 0.5846], ["O", 0.3444, 0.2875, 0.803], ["O", 0.8795, 0.7594, 0.7784], ["O", 0.475, 0.7856, 0.6359], ["Ga", 0.8979, 0.9636, 0.7048], ["Ga", 0.5085, 0.6264, 0.6246], ["O", 0.5714, 0.4913, 0.806], ["O", 0.0384, 0.0308, 0.4582], ["O", 0.5446, 0.0331, 0.4584], ["O", 0.9955, 0.5458, 0.458], ["O", 0.3272, 0.8529, 0.7467], ["O", 0.3943, 0.2814, 0.6817], ["O", 0.0436, 0.5311, 0.66], ["O", 0.7636, 0.0233, 0.4953], ["O", 0.3135, 0.6683, 0.5312], ["Ga", 0.5566, 0.3022, 0.553], ["O", 0.9479, 0.4974, 0.897], ["Ga", 0.1229, 0.3321, 0.5303], ["O", 0.6115, 0.7572, 0.76], ["O", 0.4195, 0.0217, 0.6538], ["O", 0.2152, 0.2889, 0.8843], ["O", 0.7067, 0.3688, 0.5702], ["O", 0.3494, 0.9974, 0.9624], ["Ga", 0.944, 0.6753, 0.6471], ["O", 0.0945, 0.8997, 0.8102], ["O", 0.4732, 0.9139, 0.9013], ["O", 0.7478, 0.9041, 0.7206], ["Ga", 0.529, 0.6035, 0.763], ["O", 0.3728, 0.8806, 0.4318], ["O", 0.1997, 0.4435, 0.4999], ["O", 0.0184, 0.9127, 0.5458], ["O", 0.491, 0.0442, 0.7398], ["O", 0.6184, 0.6275, 0.9878], ["O", 0.366, 0.6304, 0.7819], ["O", 0.6051, 0.0957, 0.8886], ["O", 0.9441, 0.3075, 0.6088], ["Ga", 0.103, 0.8782, 0.6416], ["O", 0.0292, 0.6354, 0.5293], ["O", 0.7244, 0.7251, 0.4581], ["Ga", 0.0734, 0.395, 0.6289], ["Ga", 0.5211, 0.0297, 0.9415], ["Ga", 0.3361, 0.8506, 0.9286], ["Ga", 0.2445, 0.4452, 0.9001], ["Ga", 0.0788, 0.5146, 0.716], ["O", 0.2254, 0.5044, 0.9515], ["O", 0.4342, 0.5954, 0.7093], ["Ga", 0.9133, 0.5276, 0.5061], ["O", 0.3507, 0.495, 0.8556], ["O", 0.4199, 0.7485, 0.9619], ["O", 0.7206, 0.1939, 0.7291], ["O", 0.6703, 0.9988, 0.9632], ["O", 0.5705, 0.2321, 0.7939], ["Ga", 0.0487, 0.7766, 0.7709], ["O", 0.5889, 0.1683, 0.5241], ["Ga", 0.3669, 0.8326, 0.5295], ["O", 0.9534, 0.8526, 0.6662], ["O", 0.6467, 0.5427, 0.6422], ["O", 0.7134, 0.8262, 0.8563], ["O", 0.1372, 0.1591, 0.5331], ["Ga", 0.7672, 0.7355, 0.7356], ["Ga", 0.6235, 0.9405, 0.7632], ["Ga", 0.4268, 0.1419, 0.7849], ["O", 0.5095, 0.5453, 0.4675], ["O", 0.5394, 0.2108, 0.9519], ["O", 0.6986, 0.2216, 0.4547], ["O", 0.1091, 0.2511, 0.6584], ["O", 0.2946, 0.7848, 0.8429], ["O", 0.0335, 0.9429, 0.7385], ["O", 0.801, 0.3023, 0.7947], ["Ga", 0.266, 0.6196, 0.8295], ["O", 0.1816, 0.3835, 0.5846], ["O", 0.1538, 0.5849, 0.8792], ["Ga", 0.1282, 0.8299, 0.8607], ["O", 0.8678, 0.87, 0.9859], ["Ga", 0.863, 0.9842, 0.5374], ["O", 0.2929, 0.0431, 0.8021], ["Ga", 0.7367, 0.4681, 0.7935], ["Ga", 0.9595, 0.7493, 0.5635], ["Ga", 0.0283, 0.637, 0.9165], ["O", 0.5646, 0.6086, 0.5715], ["Ga", 0.1905, 0.2769, 0.8305], ["O", 0.3812, 0.3766, 0.4274], ["Ga", 0.4867, 0.1825, 0.6458], ["Si", 0.6495, 0.1101, 0.4835], ["O", 0.208, 0.7131, 0.4567], ["O", 0.3847, 0.3679, 0.9848], ["Ga", 0.9751, 0.3173, 0.7819], ["O", 0.1062, 0.6402, 0.8048], ["O", 0.2246, 0.418, 0.7123], ["O", 0.1047, 0.0309, 0.6154], ["O", 0.7625, 0.5807, 0.5249]]}, "definitions": "The barrier for holes is the channel's valence edge less the insulator's, and that for electrons is the insulator's conduction edge less the channel's. By our own rule, the glass's valence edge passes over one filled level for every 20 anions, which in oxides usually puts it 0.2 to 0.7 eV under the highest, and with nitrogen can put it further. Its conduction edge passes over up to as many empty levels that are spread over fewer than ten atoms.", "notes_on_the_results": {"why_null": "Most of this design's stacks have no gap, so charge can cross their interfaces and pin the line-up. The mean barriers are left null, as are those of each stack with no gap."}, "run_times": ["r²SCAN and HSE06 on the channel's crystal in our DFT code (8 atoms): 26 s on 16 vCPUs (Intel Xeon).", "melt, quench and vibrations of the glass with PET-MAD, 6 runs (125 atoms): 2,671 to 3,158 s each on 4 vCPUs (AMD EPYC).", "r²SCAN relaxation of the glass in our DFT code, 6 runs (125 atoms): 157 to 601 s each on 16 vCPUs (AMD EPYC, Intel Xeon).", "levels of the glass in our DFT code, once with HSE06 and twice with dielectric-dependent PBE0, 6 runs (125 atoms): 372 to 672 s each on 16 vCPUs (AMD EPYC).", "melt and quench of the insulator on the channel with PET-MAD, 10 runs (239 atoms): 637 to 1,332 s each on 16 vCPUs (AMD EPYC, Intel Xeon).", "r²SCAN relaxation of the stack in our DFT code, 10 runs (239 atoms): 122 to 452 s each on 16 vCPUs (AMD EPYC, Intel Xeon)."]}